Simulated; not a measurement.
{"subject": "A step of wet etching: the Si–N bond of Si(NHSiH₃)(NH₂)₂–NH₂, attacked in water by F⁻ with NH₄⁺, with 3 further water molecules", "context": "The cluster is a free molecule that stands for one site of silicon nitride, with no lattice to hold it. The etchant is met in ammonium fluoride. Clusters and etchants are crossed systematically, so this needn't be a workable etch, and one step's rate isn't a film's etch rate.", "cluster_smiles": "N[Si:1](N)(N[SiH3])[NH2:2]", "etchant_smiles": "[F-:3].[NH4+]", "numbered_atoms": "1 is the centre, 2 leaves it, and 3 or an atom like it attacks. Protons on N, O, S and halogens are free to move, so the names are of the starting forms.", "total_charge": 0, "method": {"search": "A learned potential (OrbMol-v2), with a correction for the solvent that we fitted to DFT, searched at random for the complexes, intermediates and saddles, with protons passing directly or by way of the other molecules. It kept only paths on which the named etchant breaks the named bond, though a water may bind the centre too, and which leave the cluster's other bonds whole. So an attack by another of the molecules, on another bond or on a capping group may be faster. Most of that search ran on a quicker network that we taught to copy the potential, which then refined the lowest. All structures are closed shells, so no path by way of radicals, or of the solid's own electrons and holes, was searched.", "structures_and_vibrations": "B3LYP-D4 in PySCF, in a C-PCM continuum of water with SMD's radii (but at least 2 Å for metals), then converged the lowest candidates, followed each saddle downhill to both its ends by relaxations in short steps, and gave the vibrations, by differences of its forces. Its basis is def2-SVP on H to F, and def2-TZVP on heavier atoms without the main groups' f functions, with diffuse functions on N, chalcogens and halogens. Every structure, vibration and energy here is from DFT or beyond. ", "energies": "Final energies are single points by PySCF, in the def2-TZVPD basis with density fitting, in SMD's continuum of water at 25 °C, with SMD18's radii for Br and I and at least 2 Å for each metal. Elements past Kr have def2's scalar-relativistic core potentials, and there is no other relativity, no spin–orbit coupling and no counterpoise correction. The second continuum is C-PCM, with 1.2 times the van der Waals radii (1.32 Å for H, and at least 2.4 Å for metals) and no surface tensions. The values in a vacuum are on the same structures. There most ions with two or more negative charges don't bind their last electrons, which only the basis holds in. CCSD(T) is a composite estimate of its basis limit in a vacuum, with ωB97M-V's solvation energy added: Hartree–Fock in quadruple zeta, MP2's correlation extrapolated from triple and quadruple zeta (both by PySCF), and Psi4's DLPNO-CCSD(T) less its local MP2 in triple zeta, with its normal cut-offs, but for a tight one on pairs and looser ones on triples. The bases are jun-cc-pV(n+d)Z for H, B to F and Al to Cl, cc-pwCVnZ for the d block, and aug-cc-pwCVnZ less its highest diffuse shell for the heavier p block, with core potentials from Cu on. The d block's outer cores and the heavier p block's d shells are correlated, and other cores are frozen. On 14 small reactions of ours, the local approximation was 0.014 eV (0.6% of their mean size) from canonical CCSD(T) on average, and at most 0.04 eV (3%), and bound every complex a little too weakly.", "charges_and_bond_orders": "Charges, Wiberg's bond orders (both in intrinsic atomic orbitals) and frontier levels are ωB97M-V's in SMD. Atoms are numbered by their lines in that point's own structure, and angles are in degrees.", "free_energies": "A free energy adds to each method's energy the zero-point and thermal terms of a rigid rotor and harmonic oscillator, with Grimme's free-rotor entropy for soft modes, at 1 mol/L. Each state is the lowest arrangement that was found for it, with no symmetry number or entropy of conformers, so values are for one bond. Changes of conformer and of hydrogen bonds, the moves of protons away from an intermediate's centre or within the reactants' and products' complexes, and a metal's uptake of water are all taken to be fast.", "barriers_and_rates": "The barrier is the largest rise in free energy along the path, from the separate reactants, their complex, or any intermediate that is reached before that rise's top. B3LYP-D4, with estimated thermal terms, judges which minima off the path are so reached. But where such a minimum seemed deep enough to raise the barrier, and its way in lay within about 30 kJ/mol of that top, ωB97M-V at 25 °C settles it for all methods. Every method's barrier is along the path that is lowest by ωB97M-V, which needn't be its own lowest. Rates are Eyring's, with no tunnelling or recrossing. The continuum is that of pure water at 25 °C at every temperature, which is a rough stand-in for a hot or concentrated bath, and its own entropy is counted in the energy. Bringing molecules together costs a gas's entropy here, so a barrier from the separate reactants probably grows too fast with temperature, by roughly 15 kJ/mol in 100 K, and these rates give no reliable activation energy."}, "known_errors": "These calculations missed their check against measurements, in every method. On 31 measured rates of molecules in water, ωB97M-V's barriers are 13 kJ/mol (17%) off on average, which is over a hundredfold in rate. It orders 49 of 53 clearly different pairs of molecules' rates rightly, but its differences are about as far off as the measured ones are large. Against 19 etch rates of Si, Ge and their compounds, each taken as one site's barrier, it's 27 kJ/mol (30%) off, and orders only 16 of 21 clear pairs rightly, so it doesn't predict selectivities. Its 22 activation energies are 30 kJ/mol (51%) too low on average. No molecule tested an oxidation, fluoride's attack on Si, or any bond of Si or Ge but Si–O, and nothing tested HfO₂, ZrO₂, a low-k film or any III–V compound but AlN. For Si–N bonds, ωB97M-V's barriers are 38 kJ/mol (40%) too low on average against six etch rates of silicon nitride, and they wrongly make it faster than silica in dilute HF. In our own tests, three new searches in place of the one, with an earlier and less thorough way of following them up, moved 102 barriers by 4 kJ/mol (6%) on average, 13 of them by over 10, and by at most 26. Converging and vibrating the structures again in a triple-zeta basis on every atom moved 21 smaller cases' barriers by 1.2 kJ/mol (1.4%) on average, and by at most 4. The forces leave out the grid's response. Adding it, on a finer grid, moved 34 structures' free energies by 0.3 kJ/mol on average (0.4% of a typical barrier), and by at most 3.", "separate_reactants": {"about": "The zero of every level is the cluster alone at 1 mol/L, and the etchant together with its waters at 1 mol/L, each in the continuum. That leaves out the coming together of F⁻ and NH₄⁺ from a dilute bath, whose free energy is −6 kJ/mol by ωB97M-V at 1 mol/L, from three waters round each. The etchant's waters are arranged as in a further search, for forms with fewer hydrogen bonds, whose softer vibrations lower the free energy. ", "cluster": {"centre": "Si2", "centre's_charge": 1.74, "centre's_neighbours": [{"atoms": "Si2–N4", "group": "NH₂, which leaves", "length_ang": 1.72, "bond_order": 0.81, "charge": -1.05, "hydrogen_bonds_accepted": 0}, {"atoms": "Si2–N1", "group": "NH₂", "length_ang": 1.723, "bond_order": 0.79, "charge": -1.05, "hydrogen_bonds_accepted": 0, "angle_from_the_leaving_atom": 123}, {"atoms": "Si2–N3", "group": "NH₂", "length_ang": 1.719, "bond_order": 0.81, "charge": -1.06, "hydrogen_bonds_accepted": 0, "angle_from_the_leaving_atom": 104}, {"atoms": "Si2–N5", "group": "NH(Si)", "length_ang": 1.733, "bond_order": 0.74, "charge": -1.2, "hydrogen_bonds_accepted": 0, "angle_from_the_leaving_atom": 104}], "highest_filled_eV": -9.282, "lowest_empty_eV": 0.824}, "etchant_with_its_waters": {"molecules": "F⁻ + NH₄⁺ + 3 H₂O", "highest_filled_eV": -11.274, "imaginary_modes_counted_as_real_per_cm": ["50i", "33i", "23i", "15i"]}}, "mechanism": "associative: the centre takes a new group, and the bond breaks afterwards", "lowest_path_found": [{"point": "the reactants' complex", "molecules": "Si₂H₁₀N₄ + F⁻ + NH₄⁺ + 3 H₂O", "free_energy_at_25_C_kJ_per_mol": {"ωB97M-V": 41.1, "PBE0-D3(BJ)": 29.4, "r²SCAN-D4": 31.8, "LC-ωPBE-D3(BJ)": 41.5, "ωB97M-V in C-PCM": 36.6}, "energy_without_thermal_terms_by_ωB97M-V_kJ_per_mol": -39.1, "centre": "Si2", "centre's_charge": 1.74, "centre's_neighbours": [{"atoms": "Si2–N6", "group": "NH₂, which leaves", "length_ang": 1.735, "bond_order": 0.76, "charge": -1.02, "hydrogen_bonds_accepted": 1}, {"atoms": "Si2–N1", "group": "NH₂", "length_ang": 1.714, "bond_order": 0.83, "charge": -1.05, "hydrogen_bonds_accepted": 0, "angle_from_the_leaving_atom": 104}, {"atoms": "Si2–N3", "group": "NH₂", "length_ang": 1.735, "bond_order": 0.76, "charge": -1.02, "hydrogen_bonds_accepted": 1, "angle_from_the_leaving_atom": 103}, {"atoms": "Si2–N4", "group": "NH(Si)", "length_ang": 1.727, "bond_order": 0.77, "charge": -1.19, "hydrogen_bonds_accepted": 0, "angle_from_the_leaving_atom": 120}]}, {"point": "saddle 1", "what": "Between the two ends of its descents, Si2–F7 forms.", "unstable_mode_per_cm": "116i", "that_mode_mostly_changes": ["Si2–F7"], "free_energy_at_25_C_kJ_per_mol": {"ωB97M-V": 48.0, "PBE0-D3(BJ)": 52.5, "r²SCAN-D4": 46.7, "LC-ωPBE-D3(BJ)": 54.6, "ωB97M-V in C-PCM": 48.9}, "energy_without_thermal_terms_by_ωB97M-V_kJ_per_mol": -22.9, "centre": "Si2", "centre's_charge": 1.75, "centre's_neighbours": [{"atoms": "Si2–N6", "group": "NH₃, which leaves", "length_ang": 1.864, "bond_order": 0.51, "charge": -0.79, "hydrogen_bonds_accepted": 0}, {"atoms": "Si2–N1", "group": "NH₂", "length_ang": 1.731, "bond_order": 0.8, "charge": -1.06, "hydrogen_bonds_accepted": 0, "angle_from_the_leaving_atom": 103}, {"atoms": "Si2–N3", "group": "NH₂", "length_ang": 1.695, "bond_order": 0.87, "charge": -1.03, "hydrogen_bonds_accepted": 0, "angle_from_the_leaving_atom": 112}, {"atoms": "Si2–N4", "group": "NH(Si)", "length_ang": 1.714, "bond_order": 0.8, "charge": -1.18, "hydrogen_bonds_accepted": 0, "angle_from_the_leaving_atom": 107}, {"atoms": "Si2–F7", "group": "F", "length_ang": 2.322, "bond_order": 0.15, "charge": -0.66, "hydrogen_bonds_accepted": 2, "angle_from_the_leaving_atom": 75}]}, {"point": "intermediate 1", "what": "an adduct", "molecules": "Si₂H₁₁N₄F + NH₃ + 3 H₂O", "free_energy_at_25_C_kJ_per_mol": {"ωB97M-V": -6.5, "PBE0-D3(BJ)": -9.2, "r²SCAN-D4": -11.1, "LC-ωPBE-D3(BJ)": -3.9, "ωB97M-V in C-PCM": -6.9}, "energy_without_thermal_terms_by_ωB97M-V_kJ_per_mol": -89.7, "note": "It's the same molecule as intermediate 2, but for its conformer and any protons away from the centre, with a like group named as the one that leaves. So no saddle need be crossed between them.", "centre": "Si2", "centre's_charge": 1.76, "centre's_neighbours": [{"atoms": "Si2–N6", "group": "NH₃, which leaves", "length_ang": 1.999, "bond_order": 0.42, "charge": -0.78, "hydrogen_bonds_accepted": 0}, {"atoms": "Si2–N1", "group": "NH₂", "length_ang": 1.754, "bond_order": 0.74, "charge": -1.01, "hydrogen_bonds_accepted": 1, "angle_from_the_leaving_atom": 89}, {"atoms": "Si2–N3", "group": "NH₂", "length_ang": 1.756, "bond_order": 0.73, "charge": -1.0, "hydrogen_bonds_accepted": 1, "angle_from_the_leaving_atom": 89}, {"atoms": "Si2–N4", "group": "NH(Si)", "length_ang": 1.742, "bond_order": 0.74, "charge": -1.18, "hydrogen_bonds_accepted": 0, "angle_from_the_leaving_atom": 89}, {"atoms": "Si2–F7", "group": "F", "length_ang": 1.728, "bond_order": 0.47, "charge": -0.64, "hydrogen_bonds_accepted": 0, "angle_from_the_leaving_atom": 179}]}, {"point": "saddle 2", "what": "Between the two ends of its descents, Si2–N6 breaks.", "unstable_mode_per_cm": "54i", "that_mode_mostly_changes": ["Si2–N6"], "free_energy_at_25_C_kJ_per_mol": {"ωB97M-V": 13.9, "PBE0-D3(BJ)": 16.6, "r²SCAN-D4": 14.1, "LC-ωPBE-D3(BJ)": 22.8, "ωB97M-V in C-PCM": 16.1}, "energy_without_thermal_terms_by_ωB97M-V_kJ_per_mol": -51.0, "centre": "Si2", "centre's_charge": 1.83, "centre's_neighbours": [{"atoms": "Si2–N6", "group": "NH₃, which leaves", "length_ang": 2.714, "bond_order": 0.12, "charge": -0.83, "hydrogen_bonds_accepted": 0}, {"atoms": "Si2–N1", "group": "NH₂", "length_ang": 1.719, "bond_order": 0.79, "charge": -1.02, "hydrogen_bonds_accepted": 1, "angle_from_the_leaving_atom": 78}, {"atoms": "Si2–N3", "group": "NH₂", "length_ang": 1.725, "bond_order": 0.79, "charge": -1.0, "hydrogen_bonds_accepted": 1, "angle_from_the_leaving_atom": 78}, {"atoms": "Si2–N4", "group": "NH(Si)", "length_ang": 1.715, "bond_order": 0.78, "charge": -1.19, "hydrogen_bonds_accepted": 0, "angle_from_the_leaving_atom": 83}, {"atoms": "Si2–F7", "group": "F", "length_ang": 1.657, "bond_order": 0.56, "charge": -0.62, "hydrogen_bonds_accepted": 0, "angle_from_the_leaving_atom": 172}]}, {"point": "the products' complex", "molecules": "Si₂H₁₀N₃OF + 2 NH₃ + 2 H₂O", "free_energy_at_25_C_kJ_per_mol": {"ωB97M-V": -46.9, "PBE0-D3(BJ)": -45.3, "r²SCAN-D4": -54.0, "LC-ωPBE-D3(BJ)": -39.8, "ωB97M-V in C-PCM": -53.7}, "energy_without_thermal_terms_by_ωB97M-V_kJ_per_mol": -126.0, "centre": "Si2", "centre's_charge": 1.8, "centre's_neighbours": [{"atoms": "Si2–N6", "group": "NH₃, which leaves", "length_ang": 4.006, "bond_order": 0, "charge": -0.86, "hydrogen_bonds_accepted": 1}, {"atoms": "Si2–N1", "group": "NH₃", "length_ang": 1.975, "bond_order": 0.43, "charge": -0.78, "hydrogen_bonds_accepted": 0}, {"atoms": "Si2–N3", "group": "NH₂", "length_ang": 1.752, "bond_order": 0.74, "charge": -1.01, "hydrogen_bonds_accepted": 1}, {"atoms": "Si2–N4", "group": "NH(Si)", "length_ang": 1.741, "bond_order": 0.74, "charge": -1.19, "hydrogen_bonds_accepted": 0}, {"atoms": "Si2–F7", "group": "F", "length_ang": 1.73, "bond_order": 0.47, "charge": -0.64, "hydrogen_bonds_accepted": 0}, {"atoms": "Si2–O11", "group": "OH", "length_ang": 1.675, "bond_order": 0.7, "charge": -0.91, "hydrogen_bonds_accepted": 1}]}], "barrier": {"at_25_C_kJ_per_mol": {"ωB97M-V": 48.0, "PBE0-D3(BJ)": 52.5, "r²SCAN-D4": 46.7, "LC-ωPBE-D3(BJ)": 54.6, "ωB97M-V in C-PCM": 48.9}, "range_over_the_methods_kJ_per_mol": 7.9, "that_range_as_percent_of_ωB97M-V's_barrier": 16, "by_ωB97M-V_it_runs": "from the separate reactants to saddle 1", "its_parts_by_ωB97M-V_kJ_per_mol": {"energy_in_a_vacuum": -98.4, "the_continuum": 75.6, "zero_point_energy": 12.6, "thermal_enthalpy": -3.1, "minus_T_times_entropy": 61.3}, "the_same_rise_by_the_structures'_B3LYP-D4_kJ_per_mol": 62.7}, "rates": [{"celsius": 25, "barrier_by_ωB97M-V_kJ_per_mol": 48.0, "log10_of_the_rate_per_second_with_1_mol_per_L_of_etchant_with_its_parts_together": {"ωB97M-V": 4.4, "PBE0-D3(BJ)": 3.6, "r²SCAN-D4": 4.6, "LC-ωPBE-D3(BJ)": 3.2, "ωB97M-V in C-PCM": 4.2}}, {"celsius": 80, "barrier_by_ωB97M-V_kJ_per_mol": 59.2, "log10_of_the_rate_per_second_with_1_mol_per_L_of_etchant_with_its_parts_together": {"ωB97M-V": 4.1, "PBE0-D3(BJ)": 3.5, "r²SCAN-D4": 4.3, "LC-ωPBE-D3(BJ)": 3.2, "ωB97M-V in C-PCM": 4.0}}], "another_path": {"mechanism": "associative: the centre takes a new group, and the bond breaks afterwards", "points": ["the reactants' complex", {"point": "saddle 3", "what": "Between the two ends of its descents, Si2–F7 forms.", "unstable_mode_per_cm": "111i", "that_mode_mostly_changes": ["Si2–F7"], "free_energy_at_25_C_kJ_per_mol": {"ωB97M-V": 49.5, "PBE0-D3(BJ)": 53.8, "r²SCAN-D4": 48.5, "LC-ωPBE-D3(BJ)": 56.1, "ωB97M-V in C-PCM": 50.5}, "energy_without_thermal_terms_by_ωB97M-V_kJ_per_mol": -26.6, "centre": "Si2", "centre's_charge": 1.75, "centre's_neighbours": [{"atoms": "Si2–N6", "group": "NH₂, which leaves", "length_ang": 1.703, "bond_order": 0.86, "charge": -1.04, "hydrogen_bonds_accepted": 0}, {"atoms": "Si2–N1", "group": "NH₃", "length_ang": 1.863, "bond_order": 0.51, "charge": -0.79, "hydrogen_bonds_accepted": 0, "angle_from_the_leaving_atom": 108}, {"atoms": "Si2–N3", "group": "NH₂", "length_ang": 1.734, "bond_order": 0.79, "charge": -1.06, "hydrogen_bonds_accepted": 0, "angle_from_the_leaving_atom": 102}, {"atoms": "Si2–N4", "group": "NH(Si)", "length_ang": 1.714, "bond_order": 0.8, "charge": -1.17, "hydrogen_bonds_accepted": 0, "angle_from_the_leaving_atom": 128}, {"atoms": "Si2–F7", "group": "F", "length_ang": 2.288, "bond_order": 0.16, "charge": -0.65, "hydrogen_bonds_accepted": 2, "angle_from_the_leaving_atom": 81}]}, {"point": "intermediate 2", "what": "an adduct", "molecules": "Si₂H₁₁N₄F + NH₃ + 3 H₂O", "free_energy_at_25_C_kJ_per_mol": {"ωB97M-V": -5.4, "PBE0-D3(BJ)": -7.9, "r²SCAN-D4": -10.7, "LC-ωPBE-D3(BJ)": -2.2, "ωB97M-V in C-PCM": -6.1}, "energy_without_thermal_terms_by_ωB97M-V_kJ_per_mol": -86.7, "note": "It's the same molecule as intermediate 1, but for its conformer and any protons away from the centre, with a like group named as the one that leaves. So no saddle need be crossed between them.", "centre": "Si2", "centre's_charge": 1.76, "centre's_neighbours": [{"atoms": "Si2–N6", "group": "NH₂, which leaves", "length_ang": 1.756, "bond_order": 0.73, "charge": -1.0, "hydrogen_bonds_accepted": 1}, {"atoms": "Si2–N1", "group": "NH₃", "length_ang": 2.0, "bond_order": 0.42, "charge": -0.78, "hydrogen_bonds_accepted": 0, "angle_from_the_leaving_atom": 89}, {"atoms": "Si2–N3", "group": "NH₂", "length_ang": 1.754, "bond_order": 0.73, "charge": -1.0, "hydrogen_bonds_accepted": 1, "angle_from_the_leaving_atom": 119}, {"atoms": "Si2–N4", "group": "NH(Si)", "length_ang": 1.741, "bond_order": 0.75, "charge": -1.18, "hydrogen_bonds_accepted": 0, "angle_from_the_leaving_atom": 122}, {"atoms": "Si2–F7", "group": "F", "length_ang": 1.728, "bond_order": 0.47, "charge": -0.64, "hydrogen_bonds_accepted": 0, "angle_from_the_leaving_atom": 92}]}, "intermediate 1", "saddle 2", "the products' complex"], "barrier_at_25_C_kJ_per_mol": {"ωB97M-V": 49.5, "PBE0-D3(BJ)": 53.8, "r²SCAN-D4": 48.5, "LC-ωPBE-D3(BJ)": 56.1, "ωB97M-V in C-PCM": 50.5}}, "net_reaction": {"about": "That bond's reaction with the neutral reagent, between separate molecules in the continuum with no explicit water, each at 1 mol/L but for water, which is pure. Against eight measured equilibria, ωB97M-V's net reactions are 28 kJ/mol (109%) too favourable for the four in which HF replaces a borate's OH, and 6 (47%) off on average for the rest. Against the NBS tables (Wagman et al., J. Phys. Chem. Ref. Data 11, Suppl. 2, 1982), ωB97M-V in SMD hydrates a lone HF 14 kJ/mol (43%) too weakly, and a water 4 kJ/mol (16%) too strongly, which by itself makes the side with HF too high.", "smiles": "F + N[Si](N)(N)N[SiH3] >> N + N[Si](N)(F)N[SiH3]", "free_energy_at_25_C_kJ_per_mol": {"ωB97M-V": -93.9, "PBE0-D3(BJ)": -90.0, "r²SCAN-D4": -98.1, "LC-ωPBE-D3(BJ)": -90.7, "CCSD(T)": -92.8, "ωB97M-V in C-PCM": -95.0}, "energy_without_thermal_terms_by_ωB97M-V_kJ_per_mol": -90.2}, "other_saddles_or_held_points": {"about": "These are the structures' own B3LYP-D4 energies, with no thermal terms, above the reactants' complex. None is on the paths above.", "list": [{"between": ["intermediate 1", "an adduct"], "is_a_saddle": true, "energy_kJ_per_mol": 29.4, "changing_bonds_ang": ["N–H 1.33", "N–H 1.08", "O–H 1.19"]}, {"between": ["intermediate 2", "an adduct"], "is_a_saddle": true, "energy_kJ_per_mol": 29.4, "changing_bonds_ang": ["N–H 1.28", "O–H 1.25"]}, {"between": ["the reactants' complex", "an adduct"], "is_a_saddle": true, "energy_kJ_per_mol": 35.4, "changing_bonds_ang": ["Si–F 2.40"]}]}, "starts_in_the_search": 8848, "series": ["Si–NH₂, with NH₂ or NHSiH₃ on the centre, in which what changes is the number of NHSiH₃ groups on the centre", "Si(NHSiH₃)(NH₂)₂–NH₂ with each etchant"], "structures_ang": {"the separate cluster": ["N -0.501 1.489 0.628", "Si 0.413 0.029 0.599", "N 2.025 0.571 0.354", "N 0.536 -1.035 1.945", "N -0.399 -0.903 -0.616", "Si -1.293 -0.331 -1.976", "H -0.137 2.301 1.121", "H -1.515 1.454 0.710", "H 2.795 -0.093 0.399", "H 2.219 1.297 -0.332", "H -0.263 -1.604 2.216", "H 1.068 -0.753 2.766", "H -0.229 -1.908 -0.598", "H -1.598 -1.494 -2.849", "H -0.539 0.672 -2.774", "H -2.581 0.309 -1.592"], "the reactants' complex": ["N -2.760 0.695 -1.511", "Si -1.805 0.003 -0.267", "N -0.503 -1.091 -0.607", "N -2.895 -0.923 0.701", "Si -2.629 -2.291 1.724", "N -0.991 1.370 0.428", "F 1.689 -0.073 -2.261", "N 3.137 -0.132 -0.099", "O 2.931 2.741 0.276", "O 1.177 -1.355 1.612", "O 0.908 2.295 -1.493", "H -3.449 0.130 -2.001", "H -2.358 1.395 -2.132", "H -0.775 -2.019 -0.934", "H 0.243 -0.738 -1.225", "H -3.826 -0.513 0.791", "H -1.918 -3.372 0.996", "H -3.953 -2.793 2.171", "H -1.823 -1.979 2.936", "H -1.575 2.166 0.683", "H -0.345 1.179 1.194", "H 4.054 -0.579 -0.181", "H 2.606 -0.168 -1.028", "H 3.251 0.867 0.160", "H 2.566 -0.617 0.623", "H 2.206 2.674 -0.402", "H 3.611 3.297 -0.133", "H 1.281 -2.294 1.827", "H 0.530 -1.332 0.850", "H 1.206 1.416 -1.860", "H 0.207 2.041 -0.839"], "saddle 1": ["N 1.332 -2.140 -0.988", "Si 0.977 -0.681 -0.127", "N 0.326 0.284 -1.360", "N 2.408 -0.411 0.777", "Si 2.770 0.695 2.055", "N -0.327 -1.230 1.088", "F 0.414 1.233 1.062", "N -2.624 -1.324 -2.636", "O -2.130 1.804 0.664", "O -2.941 -0.812 0.068", "O 0.968 3.592 0.012", "H 1.772 -2.917 -0.500", "H 0.663 -2.494 -1.668", "H 0.372 -0.012 -2.330", "H -0.017 1.227 -1.235", "H 3.179 -1.027 0.518", "H 4.126 0.283 2.527", "H 2.900 2.119 1.660", "H 1.873 0.590 3.232", "H -0.333 -0.636 1.923", "H -1.294 -1.178 0.685", "H -1.777 -1.884 -2.760", "H -3.384 -1.833 -3.093", "H -0.173 -2.197 1.389", "H -2.483 -0.464 -3.170", "H -2.497 2.169 1.482", "H -1.177 1.615 0.866", "H -2.855 -0.964 -0.919", "H -2.780 0.148 0.212", "H 1.912 3.747 0.156", "H 0.801 2.700 0.411"], "intermediate 1": ["N 1.551 2.397 -0.617", "Si 0.873 0.806 -0.907", "N 0.282 0.292 -2.479", "N 0.685 -0.270 0.450", "Si 1.771 -1.527 0.904", "N -0.939 1.554 -0.517", "F 2.435 0.140 -1.224", "N -2.117 -1.469 2.291", "O 1.764 2.409 2.197", "O -2.763 -0.754 -0.336", "O -1.056 -2.127 -2.113", "H 0.981 3.219 -0.809", "H 2.489 2.553 -0.985", "H -0.466 0.826 -2.919", "H 1.004 0.110 -3.175", "H -0.203 -0.283 0.945", "H 3.105 -1.034 1.338", "H 2.002 -2.544 -0.158", "H 1.158 -2.233 2.063", "H -1.661 0.809 -0.498", "H -0.968 2.013 0.398", "H -1.424 -2.220 2.347", "H -1.758 -0.701 2.864", "H -2.208 -1.317 -0.920", "H -2.956 -1.814 2.762", "H 1.438 1.519 2.400", "H 1.720 2.442 1.202", "H -1.244 2.255 -1.200", "H -2.518 -1.022 0.595", "H -0.459 -2.736 -1.653", "H -0.517 -1.293 -2.250"], "saddle 2": ["N 0.345 -0.080 -2.471", "Si 0.769 -1.034 -1.106", "N -0.401 -1.508 0.069", "N 2.306 -0.696 -0.423", "Si 3.582 0.294 -1.037", "N 0.125 1.335 0.050", "F 0.951 -2.493 -1.870", "N -1.952 0.468 2.718", "O 0.703 -1.680 2.664", "O -3.275 0.790 0.325", "O -2.566 0.098 -2.300", "H 0.491 0.926 -2.453", "H 0.577 -0.460 -3.389", "H -0.881 -2.385 -0.135", "H -2.738 0.323 -1.359", "H 2.417 -0.990 0.548", "H 3.774 0.038 -2.486", "H 4.830 -0.033 -0.303", "H 3.328 1.753 -0.879", "H -0.850 1.641 0.038", "H 0.682 2.093 -0.349", "H -1.554 1.365 3.007", "H -2.602 0.190 3.457", "H -2.774 0.663 1.190", "H 0.400 1.261 1.030", "H 0.354 -1.651 1.733", "H -1.088 -0.809 0.341", "H 1.348 -0.959 2.702", "H -3.532 1.724 0.321", "H -1.586 0.021 -2.368", "H -1.183 -0.208 2.735"], "the products' complex": ["N -0.252 -1.367 -1.283", "Si 0.829 -0.363 0.031", "N 1.263 -1.880 0.792", "N 1.740 0.362 -1.263", "Si 3.016 1.507 -1.094", "N -1.666 0.587 -2.956", "F 1.760 0.518 1.194", "N -0.663 2.178 2.543", "O -0.942 -2.672 2.430", "O -2.828 -1.080 0.997", "O -0.606 0.357 0.509", "H -0.949 -1.960 -0.825", "H 0.305 -1.983 -1.882", "H 2.078 -1.856 1.402", "H 1.304 -2.721 0.218", "H 1.503 0.125 -2.224", "H 4.191 0.991 -0.341", "H 3.483 1.847 -2.467", "H 2.603 2.779 -0.441", "H -1.898 1.374 -2.346", "H -1.084 0.963 -3.708", "H -0.777 -0.711 -1.910", "H -0.107 3.011 2.334", "H -0.282 1.786 3.408", "H -1.607 2.504 2.761", "H -2.543 0.288 -3.390", "H -1.685 -2.185 2.015", "H -3.417 -0.542 1.547", "H -2.052 -0.491 0.795", "H -0.154 -2.390 1.895", "H -0.562 1.026 1.261"], "saddle 3": ["N 0.083 -1.738 -0.990", "Si -1.421 -0.853 -0.338", "N -2.291 -2.129 0.449", "N -1.034 0.167 0.984", "Si -0.373 1.764 1.024", "N -2.429 -0.506 -1.666", "F -0.159 0.778 -1.331", "N 2.020 -0.360 2.989", "O -1.047 2.629 -2.961", "O 2.458 0.779 -1.541", "O 2.494 -1.248 0.409", "H -0.085 -2.746 -1.075", "H 0.349 -1.388 -1.915", "H -2.626 -2.917 -0.103", "H -1.983 -2.458 1.362", "H -1.431 -0.143 1.871", "H -1.096 2.768 0.205", "H 1.081 1.876 0.767", "H -0.558 2.193 2.445", "H 2.158 0.648 3.092", "H -3.417 -0.734 -1.608", "H 2.331 -0.893 1.333", "H 2.617 -0.808 3.688", "H 1.053 -0.551 3.262", "H 0.930 -1.615 -0.382", "H -0.716 1.945 -2.324", "H -1.539 3.255 -2.411", "H 1.468 0.835 -1.475", "H 2.776 1.656 -1.283", "H 2.626 -0.464 -0.169", "H -2.241 0.258 -2.307"], "intermediate 2": ["N 1.227 -0.528 -0.802", "Si -0.192 0.879 -0.715", "N -0.662 0.215 0.839", "N 1.035 2.114 -0.753", "Si 0.772 3.812 -0.622", "N -0.892 0.207 -2.179", "F -1.424 2.088 -0.624", "N 0.081 -2.891 2.351", "O 1.213 1.118 2.720", "O -0.079 -3.143 -0.429", "O -2.450 -1.981 -1.420", "H 1.881 -0.450 -0.018", "H 1.791 -0.472 -1.656", "H -0.566 -0.789 0.979", "H -1.579 0.504 1.176", "H 2.013 1.837 -0.813", "H -0.027 4.385 -1.738", "H 0.109 4.220 0.646", "H 2.110 4.465 -0.653", "H -1.509 0.834 -2.692", "H -1.945 -1.157 -1.683", "H -0.786 -2.610 2.816", "H 0.352 -3.787 2.764", "H 0.794 -2.213 2.633", "H -0.063 -3.059 0.566", "H 1.702 1.827 2.277", "H -0.276 -0.259 -2.844", "H 0.832 -1.486 -0.759", "H -0.962 -2.813 -0.709", "H 0.537 0.826 2.044", "H -3.035 -1.694 -0.702"]}, "run_times": ["search by a learned potential (OrbMol-v2) plus a model of solvation (31 atoms): 662 s on 32 vCPUs (AMD EPYC).", "convergence of saddles, with the descents to their ends, by B3LYP-D4 in C-PCM water, in PySCF, 6 runs (31 atoms): 561 to 1,001 s each on 8 vCPUs (AMD EPYC, Intel Xeon).", "relaxation of the lowest candidates by B3LYP-D4 in C-PCM water, in PySCF, 4 runs (31 atoms): 358 to 719 s each on 8 vCPUs (AMD EPYC, Intel Xeon).", "vibrations by B3LYP-D4 in C-PCM water, in PySCF, 7 runs (31 atoms): 482 to 901 s each on 32 vCPUs (AMD EPYC, Intel Xeon).", "def2-TZVPD single points in PySCF, in four functionals in SMD water, and in ωB97M-V also in C-PCM and a vacuum, 14 runs (2 to 31 atoms): 11 to 1,438 s each on 4 vCPUs (AMD EPYC, Intel Xeon).", "search by a learned potential (OrbMol-v2) plus a model of solvation, 3 runs (14 to 16 atoms): 185 to 397 s each on 16 vCPUs (AMD EPYC).", "relaxation of the lowest candidates by B3LYP-D4 in C-PCM water, in PySCF, 5 runs (2 to 16 atoms): 12 to 183 s each on 4 vCPUs (AMD EPYC, Intel Xeon).", "vibrations by B3LYP-D4 in C-PCM water, in PySCF, 2 runs (14 to 16 atoms): 147 to 174 s each on 16 vCPUs (AMD EPYC, Intel Xeon).", "vibrations by B3LYP-D4 in C-PCM water, in PySCF, 3 runs (2 to 15 atoms): 7 to 250 s each on 4 vCPUs (AMD EPYC).", "search by a learned potential (OrbMol-v2) plus a model of solvation, 2 runs (2 to 4 atoms): 11 to 14 s each on 4 vCPUs (AMD EPYC)."]}